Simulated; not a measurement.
{"material": "amorphous SiO₂/largely crystalline HfO₂ with an oxide layer of 75% B and 25% Sm", "family": "dipole layers between amorphous silica and largely crystalline hafnia", "design": {"dopant": "Sm", "codopant": "B", "share": 75}, "added_cations_1e14_per_cm2": {"B": 5.44, "Sm": 1.81}, "method": "Learned potentials made this structure. NEP89 quenched the two films, and PET-MAD relaxed them, and then, with every mass set to 25 u, melted the middle of the stack at 5000 K, held it at 3200 K for 4.5 ps, cooled it to 1400 K in 9 ps and then to 100 K, and relaxed it. r²SCAN in our DFT code at 500 eV (PAW, Γ point, dipole correction) then relaxed it for up to 12 steps, towards 0.12 eV/Å. Atoms tagged 0 stayed where the potentials put them, and those tagged 2 moved as one body. The undoped stacks' and crystalline oxides' values were calculated beforehand in our DFT code, with the same PAW files. A threshold shift is the vacuum step of a blank, which is the same stack with a layer of HfO₂, less this stack's. The learned potential is poor for open 4f shells, so it melted Y in place of Sm, and only the DFT relaxation tells the two apart. There Sm is trivalent, with its 4f electrons held in the core, so their levels are left out of the gap.", "check_against_measurements": "This method missed its check: for six elements, differences between mean shifts were 0.32 V off, where 0.25 was allowed and predicting no change gives 0.44. That supports a large change's direction, and not its size. The other quantities are unchecked. No measured shift was compared for B. No measured shift was compared for Sm.", "limits": "There is no silicon channel, gate metal or fixed charge, and the layer was put at the interface by hand. The potentials have no explicit long-range electrostatics. PET-MAD's energies favour large dipoles more than r²SCAN's do, so it probably exaggerates differences between layers. The slab's free faces can set its gap. The melt's height is fixed by an assumed volume for each oxide, which the added thickness mostly repeats.", "note": "This is one small glass. Its step scatters from glass to glass by 0.6 to 1.2 V, depending on the layer, so only the mean of many is a prediction. A state's shares are as our DFT code divides it among the atoms, and another division would give other shares.", "caution": "Some of these results are doubtful; see the notes after them.", "zero_of_the_shifts": "The blank only adds HfO₂ to HfO₂, which should shift nothing, yet its vacuum step lies 0.26 ± 0.05 V from that of the stack with no layer, for an unknown cause. So the zero of these shifts is unsure by about that much, and those from the blank were mostly more negative than the measured ones. This layer's mean shift is negative from the blank and positive from the stack with no layer, so the calculation doesn't show which way it moves a threshold.", "threshold_shift_of_all_cells_V": {"mean": -0.208, "standard_error": 0.078, "cells": 127, "mean_from_the_stack_with_no_layer": 0.052}, "r2SCAN": {"vacuum_step_hafnia_less_silica_eV": -1.981, "slab_gap_eV": 3.829, "highest_filled_state_shares": {"O": 0.93, "Si": 0.02, "Hf": 0.01, "B": 0.02, "Sm": 0.03}, "lowest_empty_state_shares": {"O": 0.4, "Si": 0.0, "Hf": 0.59, "B": 0.0, "Sm": 0.0}, "threshold_shift_V": 0.123, "largest_force_left_eV_per_angstrom": 0.068, "dopants": {"B": {"effective_coordination_number": 2.91, "oxygen_bond_angstrom": 1.371, "share_of_its_oxygens_on_Si": 0.29, "share_of_its_oxygens_on_Hf": 0.47}, "Sm": {"effective_coordination_number": 4.15, "oxygen_bond_angstrom": 2.229, "share_of_its_oxygens_on_Si": 0.4, "share_of_its_oxygens_on_Hf": 0.3}}, "Si_O_Si_bridges": 44, "oxygens_on_one_Si": 8, "O_O_bonds": 0}, "structure_from_the_learned_potentials": {"cell_angstrom": [10.5, 10.5, 29.0], "elements": "O O Si O Si O O O O O Si Si O O O O O O O Si O O Si O O O O O Si O O O O Si O Si O Si O O Si O O O Si O O O Si O Si Si Si Si Si O O O O O O O O O Si Si Si Si O Si O Si Hf O O O Hf Hf O O O O O O Hf Hf O O O O O O O O O O O O O O O Hf Hf O O Hf Hf O O Hf Hf O O O Hf O O Hf Hf Hf O Hf O O O O O Hf O O Hf Hf O Hf O O O O Hf Hf O O Hf Hf O O O O O O O B O B O Sm O B B O O B B Sm", "tags": "00010011011110000011101100110101000001010110010010111111110011111000000011221221212122212111122122222211211112222122112211212112221121111212111211111111111111111111", "positions_angstrom": [[3.497, 2.172, 6.398], [4.709, 10.22, 8.724], [0.591, 2.062, 8.759], [7.472, 2.58, 9.434], [2.102, 1.363, 6.408], [1.678, 7.81, 5.3], [0.815, 2.27, 10.365], [2.856, 4.049, 10.477], [9.574, 1.588, 8.416], [8.781, 0.611, 10.679], [6.865, 3.999, 9.89], [8.217, 5.152, 12.511], [5.504, 3.767, 10.682], [1.025, 2.388, 5.742], [9.637, 4.157, 6.49], [4.038, 8.484, 5.952], [7.383, 0.137, 8.367], [5.687, 0.768, 6.558], [4.704, 8.586, 10.696], [4.172, 4.498, 11.228], [10.233, 6.111, 10.354], [10.448, 8.305, 9.033], [4.509, 1.001, 9.707], [7.896, 4.628, 10.994], [1.365, 6.654, 7.68], [8.922, 6.267, 8.111], [8.071, 7.669, 10.061], [2.345, 7.697, 9.94], [2.509, 8.99, 6.058], [9.52, 8.848, 11.88], [2.26, 10.498, 5.532], [3.043, 0.958, 10.426], [4.19, 7.248, 8.328], [8.236, 1.189, 9.235], [9.948, 6.637, 5.765], [6.011, 10.142, 7.699], [7.526, 5.428, 6.071], [3.945, 7.374, 9.963], [5.747, 3.474, 6.472], [4.692, 9.806, 13.042], [4.978, 2.168, 7.012], [0.521, 2.202, 16.271], [9.728, 4.624, 12.891], [4.911, 2.234, 8.655], [9.001, 5.64, 6.619], [6.932, 9.064, 11.971], [5.216, 6.1, 6.432], [1.629, 1.094, 7.956], [1.802, 1.369, 11.389], [0.963, 3.523, 8.119], [5.469, 9.634, 11.638], [9.433, 7.074, 9.397], [5.206, 0.185, 14.314], [3.473, 2.826, 13.673], [8.141, 8.058, 11.63], [4.356, 6.101, 10.88], [4.18, 3.99, 12.798], [2.287, 2.183, 12.691], [6.573, 4.87, 8.525], [2.074, 9.091, 7.61], [6.775, 0.497, 14.2], [5.552, 0.618, 10.911], [0.716, 0.272, 11.85], [4.389, 1.591, 14.251], [9.603, 10.46, 11.959], [6.244, 4.941, 6.918], [4.938, 7.596, 6.96], [1.471, 7.997, 8.606], [6.199, 8.6, 7.232], [1.042, 6.544, 6.081], [1.518, 5.007, 5.797], [0.704, 3.779, 6.517], [9.684, 9.058, 19.494], [5.923, 8.334, 17.372], [6.267, 6.637, 21.885], [9.767, 4.114, 21.695], [6.26, 4.095, 19.598], [8.016, 5.522, 22.177], [8.012, 9.401, 23.631], [9.79, 0.058, 18.152], [6.266, 4.112, 21.693], [1.041, 2.783, 19.845], [2.766, 6.636, 21.887], [1.077, 0.031, 20.038], [4.516, 5.522, 22.177], [1.015, 0.274, 22.163], [8.019, 6.962, 23.697], [9.766, 2.513, 18.136], [9.765, 1.393, 21.877], [4.461, 0.057, 20.013], [7.89, 8.161, 19.069], [8.232, 9.383, 15.194], [2.768, 0.119, 18.106], [4.514, 9.402, 23.635], [4.516, 6.961, 23.7], [1.044, 5.324, 20.071], [6.263, 9.365, 21.682], [4.514, 4.148, 23.646], [9.766, 6.639, 21.875], [4.514, 1.706, 23.692], [9.766, 9.368, 21.68], [6.267, 8.111, 23.268], [4.384, 6.715, 17.994], [4.599, 8.023, 19.572], [2.766, 9.362, 21.681], [1.552, 4.002, 16.333], [9.753, 4.036, 19.55], [2.705, 2.638, 17.917], [7.603, 6.056, 15.52], [1.015, 5.522, 22.176], [9.766, 8.11, 23.262], [1.017, 4.148, 23.648], [1.015, 1.705, 23.694], [0.042, 4.876, 17.831], [2.766, 8.111, 23.268], [2.765, 1.389, 21.876], [10.039, 7.772, 17.769], [4.418, 1.381, 18.416], [9.766, 2.855, 23.275], [6.266, 2.854, 23.274], [2.702, 5.251, 17.796], [1.058, 1.298, 18.471], [8.014, 4.148, 23.65], [5.919, 5.2, 17.78], [2.764, 4.112, 21.692], [5.901, 2.891, 17.686], [2.624, 7.782, 18.064], [4.514, 0.273, 22.161], [1.011, 6.961, 23.697], [6.265, 1.389, 21.879], [8.016, 1.248, 18.298], [2.774, 3.976, 19.571], [8.015, 1.706, 23.696], [2.74, 9.156, 19.584], [0.944, 8.025, 19.923], [7.823, 2.755, 19.582], [8.007, 0.001, 20.031], [1.014, 9.4, 23.634], [1.003, 6.629, 18.428], [8.015, 0.276, 22.162], [6.216, 4.097, 15.642], [7.191, 4.602, 13.622], [6.263, 9.231, 19.47], [2.766, 2.855, 23.271], [8.036, 5.2, 19.999], [2.851, 3.471, 15.018], [1.47, 5.26, 12.995], [8.528, 1.818, 16.335], [6.2, 0.338, 18.146], [4.908, 9.781, 15.665], [0.353, 4.904, 15.065], [0.381, 4.992, 13.698], [8.112, 6.759, 12.565], [8.021, 10.379, 14.304], [4.45, 5.325, 19.943], [0.896, 4.582, 11.065], [8.983, 0.365, 13.396], [6.0, 4.064, 16.948], [7.034, 4.995, 14.932], [4.491, 2.776, 19.829], [4.32, 7.417, 16.061], [5.03, 8.545, 16.263], [9.724, 2.23, 16.711], [8.111, 7.795, 16.602]]}, "structure_after_r2SCAN": {"cell_angstrom": [10.5, 10.5, 29.0], "elements": "O O Si O Si O O O O O Si Si O O O O O O O Si O O Si O O O O O Si O O O O Si O Si O Si O O Si O O O Si O O O Si O Si Si Si Si Si O O O O O O O O O Si Si Si Si O Si O Si Hf O O O Hf Hf O O O O O O Hf Hf O O O O O O O O O O O O O O O Hf Hf O O Hf Hf O O Hf Hf O O O Hf O O Hf Hf Hf O Hf O O O O O Hf O O Hf Hf O Hf O O O O Hf Hf O O Hf Hf O O O O O O O B O B O Sm O B B O O B B Sm", "tags": "00010011011110000011101100110101000001010110010010111111110011111000000011221221212122212111122122222211211112222122112211212112221121111212111211111111111111111111", "positions_angstrom": [[3.497, 2.172, 6.398], [4.709, 10.22, 8.724], [0.591, 2.062, 8.759], [7.46, 2.57, 9.413], [2.102, 1.363, 6.408], [1.678, 7.81, 5.3], [0.8, 2.269, 10.348], [2.936, 4.139, 10.294], [9.574, 1.588, 8.416], [8.786, 0.622, 10.662], [6.874, 3.99, 9.869], [8.217, 5.228, 12.391], [5.54, 3.788, 10.711], [1.025, 2.388, 5.742], [9.637, 4.157, 6.49], [4.038, 8.484, 5.952], [7.383, 0.137, 8.367], [5.687, 0.768, 6.558], [4.635, 8.661, 10.706], [4.2, 4.581, 11.128], [10.068, 6.249, 10.441], [10.448, 8.305, 9.033], [4.494, 1.015, 9.689], [7.958, 4.628, 10.9], [1.365, 6.654, 7.68], [8.922, 6.267, 8.111], [8.017, 7.858, 9.994], [2.334, 7.674, 9.94], [2.509, 8.99, 6.058], [9.438, 8.926, 11.955], [2.26, 10.498, 5.532], [3.043, 0.988, 10.468], [4.19, 7.248, 8.328], [8.236, 1.189, 9.235], [9.948, 6.637, 5.765], [6.011, 10.142, 7.699], [7.526, 5.428, 6.071], [3.949, 7.421, 9.949], [5.747, 3.474, 6.472], [4.553, 10.031, 12.952], [4.978, 2.168, 7.012], [0.128, 2.805, 15.964], [9.746, 4.823, 12.814], [4.911, 2.234, 8.655], [9.001, 5.64, 6.619], [6.848, 9.136, 12.004], [5.216, 6.1, 6.432], [1.629, 1.094, 7.956], [1.775, 1.414, 11.394], [0.963, 3.523, 8.119], [5.407, 9.724, 11.617], [9.354, 7.155, 9.377], [5.048, 0.498, 14.159], [3.307, 3.098, 13.59], [8.065, 8.161, 11.588], [4.442, 6.172, 10.838], [4.08, 4.196, 12.716], [2.162, 2.401, 12.606], [6.573, 4.87, 8.525], [2.074, 9.091, 7.61], [6.611, 0.823, 13.982], [5.572, 0.678, 10.863], [0.698, 0.324, 11.905], [4.212, 1.88, 14.18], [9.573, 10.535, 11.973], [6.244, 4.941, 6.918], [4.938, 7.596, 6.96], [1.471, 7.997, 8.606], [6.199, 8.6, 7.232], [1.042, 6.544, 6.081], [1.518, 5.007, 5.797], [0.704, 3.779, 6.517], [9.313, 9.639, 19.198], [5.585, 8.712, 17.221], [5.86, 7.227, 21.569], [9.36, 4.704, 21.379], [5.89, 4.611, 19.292], [7.61, 6.112, 21.861], [7.605, 9.991, 23.315], [9.39, 0.635, 17.842], [5.86, 4.702, 21.378], [0.621, 3.345, 19.524], [2.359, 7.226, 21.571], [0.667, 0.602, 19.725], [4.109, 6.112, 21.861], [0.608, 0.864, 21.847], [7.613, 7.552, 23.381], [9.335, 3.093, 17.806], [9.359, 1.983, 21.561], [4.053, 0.628, 19.712], [7.541, 8.668, 18.926], [7.924, 9.652, 15.043], [2.363, 0.662, 17.795], [4.107, 9.992, 23.319], [4.109, 7.551, 23.384], [0.651, 5.888, 19.768], [5.856, 9.955, 21.366], [4.108, 4.738, 23.33], [9.36, 7.229, 21.559], [4.107, 2.296, 23.376], [9.36, 9.958, 21.364], [5.86, 8.701, 22.952], [4.002, 7.215, 17.799], [4.191, 8.59, 19.341], [2.359, 9.952, 21.365], [1.298, 4.514, 16.086], [9.356, 4.604, 19.216], [2.311, 3.168, 17.652], [7.481, 6.128, 15.313], [0.608, 6.112, 21.86], [9.36, 8.7, 22.946], [0.61, 4.738, 23.332], [0.609, 2.295, 23.378], [-0.366, 5.466, 17.534], [2.359, 8.701, 22.952], [2.358, 1.979, 21.56], [9.689, 8.354, 17.528], [4.029, 1.893, 18.115], [9.359, 3.445, 22.959], [5.859, 3.445, 22.958], [2.326, 5.768, 17.539], [0.641, 1.852, 18.152], [7.608, 4.738, 23.334], [5.499, 5.648, 17.441], [2.357, 4.702, 21.376], [5.573, 3.344, 17.405], [2.276, 8.314, 17.768], [4.107, 0.863, 21.846], [0.604, 7.551, 23.382], [5.859, 1.979, 21.563], [7.59, 1.806, 17.957], [2.382, 4.504, 19.288], [7.609, 2.296, 23.38], [2.354, 9.712, 19.275], [0.585, 8.589, 19.638], [7.434, 3.294, 19.29], [7.611, 0.578, 19.708], [0.608, 9.991, 23.318], [0.64, 7.19, 18.141], [7.609, 0.866, 21.846], [5.784, 4.459, 15.316], [7.164, 4.617, 13.452], [5.901, 9.752, 19.19], [2.359, 3.445, 22.956], [7.624, 5.762, 19.662], [2.613, 3.792, 14.872], [1.476, 5.571, 12.758], [8.153, 2.339, 15.994], [5.798, 0.824, 17.846], [4.7, 10.17, 15.522], [0.313, 5.614, 14.834], [0.377, 5.418, 13.475], [7.975, 6.817, 12.446], [7.823, 10.656, 14.147], [4.064, 5.892, 19.634], [0.892, 4.66, 10.871], [8.883, 0.574, 13.329], [5.603, 4.504, 16.63], [6.848, 5.133, 14.682], [4.107, 3.329, 19.513], [4.043, 7.811, 15.816], [4.749, 8.923, 16.065], [9.326, 2.802, 16.385], [7.766, 7.987, 16.408]]}, "notes_on_the_results": {"known_limit": "Where our DFT code holds a lanthanide's 4f shell in the core, it uses pslibrary's PAW files with an added f projector. That projector was set by agreement with VASP, so a repeat in VASP isn't wholly independent. "}, "run_times": ["melt and quench of 2 cells with the learned potential PET-MAD, 64 runs (164 atoms): 2,184 to 7,458 s each on 4 vCPUs (AMD EPYC, Intel Xeon).", "r²SCAN relaxation in our DFT code, 128 runs (164 atoms): 127 to 865 s each on 16 vCPUs (AMD EPYC, Intel Xeon).", "HSE06 single point in our DFT code, 4 runs (164 atoms): 640 to 742 s each on 16 vCPUs (AMD EPYC, Intel Xeon)."]}